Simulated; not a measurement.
{"formula": "Sc5Ga2Bi", "space_group": "I4/mcm", "property": "Bader charges", "method": {"name": "r²SCAN, with Bader's analysis of the density", "program": "our DFT code", "known_error": "In our tests on over 100 crystals, our DFT code's and VASP's mean charges of an element differed by 0.01 e in the median, and by about 0.3 e at most, in perchlorates, where our DFT code's match a calculation with all the electrons."}, "notes": ["Sites are numbered by element in the order of the structure's list, and are given only where an element's atoms differ by 0.05 e or more.", "A Bader charge is not an oxidation state: in a salt it's usually smaller, and in an alloy it also counts how the atoms share the space.", "Our own script averages the atoms' charges, and gives any maximum of the density on a bond between two like atoms of a non-metal or metalloid to those atoms.", "Electrons between the atoms, as in an electride, count as an atom's unless the density has a maximum there.", "The values leave out spin–orbit coupling."], "caution": "The crystal's structure or ground state is in some doubt; see the notes after the results.", "values": {"mean_charges_e": {"Sc": 1.3, "Ga": -2.07, "Bi": -2.13}, "charges_of_unlike_sites_e": {"Sc1": 1.38, "Sc2": 1.28}, "mean_basin_volumes_Å3": {"Sc": 14.3, "Ga": 30.1, "Bi": 41.7}, "electrons_outside_the_atoms_per_formula_unit": 0.22}, "structure": {"cell": {"a": 7.384, "c": 12.904}, "sites": [["Sc", "4c", 0, 0, 0], ["Sc", "16l", 0.1589, 0.6589, 0.1425], ["Ga", "8h", 0.3662, 0.8662, 0], ["Bi", "4a", 0, 0, 0.25]], "relaxed_in": "r²SCAN", "starting_structure": "a calculated one from the Alexandria database"}, "ground_state": {"method": "r²SCAN", "program": "our DFT code", "energy_above_hull_meV_per_atom": 2, "magnetic_order": "ferromagnetic"}, "notes_on_the_results": {"notes": ["The density has maxima away from the nuclei, whose 0.22 electrons per formula unit belong to no atom.", "The remaining notes are on the crystal's structure and ground state.", "DFT often gives a metal weak moments that the real one lacks, so this one's may not be real."]}, "run_times": {"this_property": ["Our DFT code, r²SCAN single point with Bader charges (16 atoms, 256 k-points, spin-polarised): 49 s on 16 vCPUs (AMD EPYC)."]}}